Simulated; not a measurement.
{"fragment": "CH3CH2CH2", "formula": "C3H7", "face": "MnP-type RhSi(011)", "about": "Part of a network of reactions for the thermal atomic layer deposition of RhSi on itself. The slab was cut from the crystal at rev-vdW-DF2's lattice (a = 5.570, b = 3.107, c = 6.393 Å), and is 7.0 Å thick, with its lowest 50% of atoms held and Si outermost. In rev-vdW-DF2 it had the lowest surface energy of 38 endings of 9 low-index faces that aren't polar, each in its smallest cell, at chemical potentials midway between those of the film's equilibria with its two neighbouring solids. In rev-vdW-DF2's tests of this slab with Cl, CO and an adatom, a finer k-mesh than the energies' moved an energy of adsorption by up to 0.02 eV (1.2%), and more held layers by 0.05 eV (3.8%), where the percentages are of those energies' mean size. The film is taken to be this form of the crystal, though it may grow in another, or be amorphous.", "method": "Plane-wave PAW DFT. rev-vdW-DF2 made the structures and vibrations, from starts that learned potentials proposed, and r²SCAN+rVV10, optB88-vdW and RPBE are single points on those structures. optB88-vdW is close kin to rev-vdW-DF2, so their agreement shows little, and RPBE has no dispersion, so it binds large fragments too weakly. A star marks what is adsorbed. Each fragment is alone in its cell on a clean face, where a film that grows is crowded and rough. Energies are electronic, with no zero-point energy unless they say so. The slab is Rh48Si48, with its lowest 48 atoms held, in a cell of 1.58 nm² by 25 Å, with a dipole correction. Its k-mesh is 2×2 shifted for structures and 2×2 shifted for energies, which are extrapolated from a Gaussian smearing of 0.2 eV. Each energy had a search for lower electronic states. rev-vdW-DF2's also tested for a magnet, and the other methods have spin only where it found one. Free molecules and solids were relaxed in rev-vdW-DF2 too, in cells and meshes of their own, and each method has one cutoff for them and the slab. Atoms count as bonded within 1.22 times the sum of their covalent radii plus 0.1 Å, and hollows of different stacking aren't told apart. Wavenumbers are with the slab held still, so by the reduced mass the stretch of a bond to one of its atoms is too low, by up to about half where that atom is much the lighter.", "search": "The learned potential PET-MAD relaxed 112 starts, which were made by docking it at random sites. It then tried 64 changes to the lowest. Another learned potential relaxed 144 more starts. DFT relaxed 4 of the proposed structures.", "known_errors": ["Against 9 binding energies of H, O and small molecules on Ru, Rh and Ir, derived from measurements, the mean absolute error was 0.33 eV (29% of the mean size) in rev-vdW-DF2, 0.49 (43%) in r²SCAN+rVV10, 0.33 (29%) in optB88-vdW and 0.29 (25%) in RPBE. In rev-vdW-DF2, all of them were too strong. RPBE's error is mostly that of NH₃ and two alkanes, which it binds too weakly or not at all. In rev-vdW-DF2, 7 differences between them of over 0.2 eV (0.61 on average) were 25% off, and 100% had the right sign. So rev-vdW-DF2 missed our pass mark (0.2 eV and 25%, with differences under 50% off and 85% right in sign). Trends between faces are barely tested. No measured case had a halogen, a precursor or a large ligand, or was on Mo or a compound.", "A random 75 early fragments were searched again, about three times as hard and from another seed. In rev-vdW-DF2 that found a state over 0.1 eV lower (3% of a mean formation energy) in 6 of them, by at most 0.8 eV. The larger ones among them had had about 50 to 65 starts on PET-MAD, where later ones have 112."], "formation_energy_eV": {"reaction": "3 CH4(g) → CH3CH2CH2* + 2.5 H2(g)", "rev-vdW-DF2": 0.97, "r²SCAN+rVV10": 1.06, "optB88-vdW": 0.91, "RPBE": 1.9, "range": "0.99 eV, 82% of their mean size (0.15 eV without RPBE)", "signs": "agree"}, "in_rev-vdW-DF2": {"bonded": "C to 1 Si", "bonds_to_the_slab_Å": {"C1–Si(s)": [1.91]}, "own_bonds_Å": {"C1–C4": 1.53, "C4–C7": 1.52}, "bader_charge_e": -0.61, "bader_charges_e": {"C1": -0.65, "C4": 0.06, "C7": 0.02}, "work_function_eV": {"clean": 4.84, "with_it": 4.66}, "largest_move_of_a_slab_atom_Å": 0.28, "poses_and_their_eV_above_it_on_the_structures_mesh": [["C to 1 Si", 0.0], ["C to 1 Si", 0.02]], "structure_Å": "C1 0.00 0.00 2.17; H2 1.05 0.10 2.51; H3 -0.48 0.98 2.35; C4 -0.73 -1.11 2.94; H5 -0.32 -2.09 2.64; H6 -0.50 -1.00 4.02; C7 -2.24 -1.08 2.74; H8 -2.74 -1.89 3.30; H9 -2.50 -1.22 1.67; H10 -2.67 -0.12 3.05; Si(s) 0.14 -0.20 0.28"}, "run_times": ["a search for a fragment's poses with the learned potential PET-MAD (106 atoms): 519 s on 16 vCPUs (AMD EPYC).", "relaxations with a learned potential, and not DFT (106 atoms): 24 s on one shared H100.", "rev-vdW-DF2 relaxation of a slab, 5 runs (96 to 106 atoms): 34 to 238 s each on 16 vCPUs (AMD EPYC).", "rev-vdW-DF2 single point on a slab, with a search for lower electronic states, 3 runs (96 to 106 atoms): 30 to 353 s each on 16 vCPUs (AMD EPYC).", "r²SCAN+rVV10 single point on a slab, with a search for lower electronic states, 2 runs (96 to 106 atoms): 138 to 217 s each on 16 vCPUs (AMD EPYC).", "optB88-vdW single point on a slab, with a search for lower electronic states, 2 runs (96 to 106 atoms): 26 to 66 s each on 16 vCPUs (AMD EPYC).", "RPBE single point on a slab, with a search for lower electronic states, 2 runs (96 to 106 atoms): 19 to 29 s each on 16 vCPUs (AMD EPYC).", "rev-vdW-DF2 force constants of an adsorbate by finite differences in the DFT code, 2 runs (106 atoms): 595 to 1,184 s each on 16 vCPUs (AMD EPYC)."]}